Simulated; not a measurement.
{"title": "GeH₄(g) + Cl* → H* + GeH₃Cl(g), at a surface Si atom on Cl-covered Si₀.₅Ge₀.₅(001)-2×1, strained to the lattice of Si (−2.0%)", "sort": "exchange with a surface group", "process": "epitaxy on Si₀.₅Ge₀.₅ from the vapour, or its doping, pretreatment or contamination", "equation": "GeH₄(g) + Cl* → H* + GeH₃Cl(g)", "surface": "Cl-covered Si₀.₅Ge₀.₅(001)-2×1, strained to the lattice of Si (−2.0%): rows of dimers, eight to a cell. Each dangling bond bears Cl. The site is a surface Si atom. In the equation, * marks a group on the surface.", "molecules": ["germane"], "series": [{"series": "exchange with a surface group, as the crystal changes (reaction: GeH₄(g) + Cl* → H* + GeH₃Cl(g); face: (001)-2×1; cover of the other sites: Cl; strain: that of growth on Si; at a surface Si atom)", "what_changes": "the crystal", "here": "Si₀.₅Ge₀.₅"}, {"series": "exchange with a surface group, as the reaction changes (crystal: Si₀.₅Ge₀.₅; face: (001)-2×1; cover of the other sites: Cl; strain: that of growth on Si; at a surface Si atom)", "what_changes": "the reaction", "here": "GeH₄(g) + Cl* → H* + GeH₃Cl(g)"}], "method": {"slab": "The slab has 7 atomic layers, and was built, before its strain, at the weighted mean of the r²SCAN+rVV10 lattice constants of Si and Ge. Its atoms are in one fixed random arrangement, apart from the site's, and other arrangements would give other values. Its lowest two layers are held, as is the underside's ending of H. The top's reconstruction and cover were chosen, and weren't tested against others. For this record DFT relaxed all but the 64 held atoms of the slab's 160 (Ge₅₅Si₅₇H₃₂Cl₁₆), in a periodic cell of 15.37 by 15.37 Å at 90° (2.36 nm²) that is 27.5 Å high.", "dft": "Plane-wave PAW DFT in our DFT code, with a cutoff of 510 eV (around which the plane waves fade out), the single k-point (0.25, 0.25), Gaussian smearing of 0.02 eV and a dipole correction. Each gas is one molecule in a box, at the same cutoff. Structures were converged on r²SCAN+rVV10's own forces, to 0.03 eV/Å unless a doubt says otherwise, by our optimiser, in which a learned potential only chooses the next point. Each energy is then a single point with a search for lower electronic states, magnetic ones included. The values in HSE06-D3(BJ), rev-vdW-DF2, RPBE and ωB97M-V are such single points on r²SCAN+rVV10's structures, and not those methods' own minima or saddles. RPBE has no dispersion term, so can put a state that dispersion binds, as it does a large adsorbed molecule, far too high.", "search": "Paths were searched with the potential PET-MAD (PET-MAD-S 1.6, learned from r²SCAN without spin), with D3(BJ) added. From 1 choice of reacting atoms it relaxed 112 poses with the bonds half made, tried to climb from 16 of them to saddles, and drove the bonds from 10 other starts, and found 21 paths, repeats included. 2 of the lowest paths were then tried in DFT. The record gives one that runs downhill from the gas if there is one, and otherwise the lowest, preferring those without side reactions. Each saddle has a negative curvature in DFT, and was followed down on both sides. A lower path, or another reaction altogether, may exist. Any barrier between the gas and the path's start wasn't searched for in DFT.", "clusters": "A value “on a cluster” is the slab's in ωB97M-V, plus the named method's less ωB97M-V's on H13ClGe2Si3, which is cut from each structure around the reacting atoms, with H on its 9 cut bonds. A gas is its own cluster. Those runs are our DFT code's, all-electron and scalar-relativistic, with the functionals in x2c-TZVPPall with added diffuse functions, and with no counterpoise correction. CCSD(T) is on restricted Hartree–Fock orbitals, with a frozen core and frozen natural orbitals, in x2c-TZVPPall, and MP2 adds the step to x2c-QZVPPall with diffuse functions, without extrapolating. Whatever the cluster leaves out, such as most of a molecule's binding by dispersion, stays the hybrid's. As a test of the cut, the change from r²SCAN+rVV10 to ωB97M-V in the barrier differs by 0.11 eV between cluster and slab, or 7% of that value.", "zero_point_terms": "They are harmonic, from the vibrations of 10 atoms at and around the reacting bonds, with all the others held. Each is for r²SCAN+rVV10's own states, and needn't suit a method whose value is between others.", "warnings": "The optimiser's points go through the program's interface for dynamics, which can warn of a trajectory's energy whenever the search jumps to an unrelated structure. A real change of electronic state at a given structure shows against its single point, and is then listed as a doubt."}, "known_errors": ["This sort of step hasn't been checked against measurements. Where 17 of our saddles' energies from the gas were set against experiments, mostly for small molecules on silicon and metals, r²SCAN+rVV10 was off by 0.38 eV on average (70% of their mean size), and too low in 16. On the same structures the error was 0.30 eV (55%) in rev-vdW-DF2, 0.28 eV (51%) in RPBE.", "In 94 random steps of this kind, a second search with two to four times the tries found a path more than 0.1 eV lower, or one with no barrier, in 6, where barriers averaged 1.0 eV. Six slower ones hadn't ended, and neither search can find a mechanism that wasn't among its routes.", "On our structures, mostly of non-metals, VASP's single points repeated 133 of r²SCAN+rVV10's barriers to 0.008 eV on average (1% of their mean size), and 159 reaction energies to 0.012 eV (1%). A finer k-mesh moved such values by under 0.01 eV on average (under 1%), and by 0.17 eV at most.", "Energies are electronic ones, extrapolated to no smearing, with no zero-point, thermal or entropy terms and no spin–orbit coupling. They hold for this slab and coverage, and the slab's size wasn't varied for this case."], "reacting_bonds": {"site_and_mechanism": "the two bonds swap partners", "bonds_to_form": ["H162–Si11", "Ge161–Cl159"], "bonds_to_break": ["H162–Ge161", "Si11–Cl159"]}, "outcome": "One saddle was found on the path.", "values": [{"quantity": "barrier", "definition": "The energy of the saddle less that of the path's start.", "eV": {"r²SCAN+rVV10": 1.53, "CCSD(T) on a cluster": 1.68, "HSE06-D3(BJ)": 1.48, "rev-vdW-DF2": 1.4, "RPBE": 1.97, "ωB97M-V": 1.58}, "agreement": "The slab's 4 methods with dispersion span 0.18 eV, or 12% of r²SCAN+rVV10's value.", "zero_point_term_to_add_eV": {"r²SCAN+rVV10": 0.0}}, {"quantity": "saddle's energy from the gas", "definition": "The energy of the saddle less that of the reactants apart. It's negative where the saddle lies below the gas's level.", "eV": {"r²SCAN+rVV10": 1.41, "CCSD(T) on a cluster": 1.54, "HSE06-D3(BJ)": 1.31, "rev-vdW-DF2": 1.29, "RPBE": 2.09, "ωB97M-V": 1.44}, "agreement": "The slab's 4 methods with dispersion agree on the sign, and span 0.15 eV, or 11% of r²SCAN+rVV10's value. RPBE, without dispersion, has the same sign as r²SCAN+rVV10.", "zero_point_term_to_add_eV": {"r²SCAN+rVV10": 0.02}}, {"quantity": "reverse barrier", "definition": "The energy of the saddle less that of the path's end.", "eV": {"r²SCAN+rVV10": 1.21, "CCSD(T) on a cluster": 1.49, "HSE06-D3(BJ)": 1.19, "rev-vdW-DF2": 1.07, "RPBE": 1.07, "ωB97M-V": 1.42}, "agreement": "The slab's 4 methods with dispersion span 0.35 eV, or 29% of r²SCAN+rVV10's value.", "zero_point_term_to_add_eV": {"r²SCAN+rVV10": -0.05}}, {"quantity": "largest rise", "definition": "Each method's own largest rise from one state to a later one, between the reactants and the products, among the states that it calculated. In r²SCAN+rVV10 it's from the path's start to the saddle.", "eV": {"r²SCAN+rVV10": 1.53, "CCSD(T) on a cluster": 1.68, "HSE06-D3(BJ)": 1.48, "rev-vdW-DF2": 1.4, "RPBE": 2.09, "ωB97M-V": 1.58}, "agreement": "The slab's 4 methods with dispersion span 0.18 eV, or 12% of r²SCAN+rVV10's value.", "zero_point_term_to_add_eV": {"r²SCAN+rVV10": 0.0}}, {"quantity": "adsorption energy", "definition": "The energy of the path's start less that of the reactants apart. It's negative where the gas binds, before it reacts. Only places near the reacting sites were searched.", "eV": {"r²SCAN+rVV10": -0.11, "CCSD(T) on a cluster": -0.14, "HSE06-D3(BJ)": -0.17, "rev-vdW-DF2": -0.11, "RPBE": 0.12, "ωB97M-V": -0.14}, "agreement": "The slab's 4 methods with dispersion agree on the sign, and span 0.06 eV, or 55% of r²SCAN+rVV10's value. RPBE, without dispersion, has the opposite sign to r²SCAN+rVV10.", "zero_point_term_to_add_eV": {"r²SCAN+rVV10": 0.02}}, {"quantity": "reaction energy", "definition": "The energy of the products apart less that of the reactants apart. It's negative where the step releases energy. The surface after was relaxed from this path's end, and may not be in its lowest form.", "eV": {"r²SCAN+rVV10": 0.25, "CCSD(T) on a cluster": 0.24, "HSE06-D3(BJ)": 0.27, "rev-vdW-DF2": 0.24, "RPBE": 0.03, "ωB97M-V": 0.23}, "agreement": "The slab's 4 methods with dispersion agree on the sign, and span 0.04 eV, or 16% of r²SCAN+rVV10's value.", "zero_point_term_to_add_eV": {"r²SCAN+rVV10": 0.03}}, {"quantity": "reaction energy before anything leaves", "definition": "The energy of the path's end less that of the reactants apart.", "eV": {"r²SCAN+rVV10": 0.21, "CCSD(T) on a cluster": 0.05, "HSE06-D3(BJ)": 0.12, "rev-vdW-DF2": 0.23, "RPBE": 1.02, "ωB97M-V": 0.02}, "agreement": "The slab's 4 methods with dispersion agree on the sign, and span 0.21 eV, or 100% of r²SCAN+rVV10's value. RPBE, without dispersion, has the same sign as r²SCAN+rVV10.", "zero_point_term_to_add_eV": {"r²SCAN+rVV10": 0.07}}, {"quantity": "desorption energy of what leaves", "definition": "The energy of the products apart less that of the path's end. It includes the surface's relaxation afterwards, and no barrier to it was searched for.", "eV": {"r²SCAN+rVV10": 0.04, "CCSD(T) on a cluster": 0.19, "HSE06-D3(BJ)": 0.15, "rev-vdW-DF2": 0.01, "RPBE": -0.99, "ωB97M-V": 0.21}, "agreement": "The slab's 4 methods with dispersion agree on the sign, and span 0.20 eV. RPBE, without dispersion, has the opposite sign to r²SCAN+rVV10.", "zero_point_term_to_add_eV": {"r²SCAN+rVV10": -0.04}}], "rate_constants": {"about": "log₁₀ of rates in s⁻¹ over one saddle at one site, by harmonic transition-state theory. Each takes its method's energies, and r²SCAN+rVV10's quantum vibrations of the atoms that the zero-point terms cover, with those under 50 cm⁻¹ raised to that. The spread is that of the methods with dispersion. It isn't the whole error, since tunnelling, other paths, anharmonic motion and the other atoms' entropy are left out. None is given where a barrier is too low for the theory, or from a molecule that the method binds by under 3kT. They haven't been checked against measurements, and aren't rates of growth or etching.", "tables": [{"of": "From the gas over the saddle. It's for a free site and an ideal gas at 1 Torr, and holds while adsorbed molecules mostly desorb again. None is given where they would mostly fill the site.", "rates": [{"celsius": 400, "log10_per_second": {"r²SCAN+rVV10": -8.1, "CCSD(T) on a cluster": -9.0, "HSE06-D3(BJ)": -7.3, "rev-vdW-DF2": -7.1, "RPBE": -13.1, "ωB97M-V": -8.2}, "spread_in_decades": 1.9}, {"celsius": 600, "log10_per_second": {"r²SCAN+rVV10": -5.5, "CCSD(T) on a cluster": -6.2, "HSE06-D3(BJ)": -4.9, "rev-vdW-DF2": -4.7, "RPBE": -9.3, "ωB97M-V": -5.6}, "spread_in_decades": 1.5}, {"celsius": 800, "log10_per_second": {"r²SCAN+rVV10": -3.8, "CCSD(T) on a cluster": -4.4, "HSE06-D3(BJ)": -3.3, "rev-vdW-DF2": -3.2, "RPBE": -6.9, "ωB97M-V": -3.9}, "spread_in_decades": 1.2}, {"celsius": 1000, "log10_per_second": {"r²SCAN+rVV10": -2.6, "CCSD(T) on a cluster": -3.1, "HSE06-D3(BJ)": -2.2, "rev-vdW-DF2": -2.1, "RPBE": -5.3, "ωB97M-V": -2.7}, "spread_in_decades": 1.0}]}, {"of": "Backwards from the path's end over the saddle. The molecule can desorb instead, so this doesn't rank gases by how readily they react.", "rates": [{"celsius": 400, "log10_per_second": {"r²SCAN+rVV10": null, "CCSD(T) on a cluster": null, "HSE06-D3(BJ)": null, "rev-vdW-DF2": null, "RPBE": null, "ωB97M-V": 2.6}}]}]}, "states": {"about": "All of these are r²SCAN+rVV10's, unless a key names another method. An atom's number is its place in the cell, and a bonded neighbour is any atom within about 1.3 times the sum of the covalent radii, which at a saddle can be a mere contact. Energies count from the surface before the step, with any arriving gas far away. An imaginary wavenumber is from DFT's curvature along a direction that the optimiser's model gave, so its size is a lower limit. Stiff vibrations are the harmonic ones above 1300 cm⁻¹, of the atoms around the reacting bonds alone. Bader's charges are left out where their basins were doubtful, and on a slab with covalent bonds between like atoms, where their signs can mislead. Löwdin's are on another scale, and are too positive by the electrons that their orbitals miss, as their mean shows. A slab's gap and edges are those of the whole thin slab at its k-points, surface states and underside included, so they aren't the material's own. Those points omit Γ, so they can overstate even the slab's gap, and serve only to compare states. Where a molecule has no bound empty level, its LUMO is a state of its box. The dipole is the whole cell's, and is positive where its positive end is on top.", "in_order": [{"state": "the surface before the step", "is": "a minimum", "lengths_Å": {"Si11–Cl159": 2.05}, "bonded_neighbours_Å": {"Si11": "Cl159 2.05, Si27 2.34, Si12 2.40, Ge23 2.37", "Cl159": "Si11 2.05"}, "loewdin_charges_e": {"Si11": 0.4, "Cl159": -0.18, "mean of all atoms": 0.04}, "gap_eV": {"r²SCAN+rVV10": 1.71, "HSE06-D3(BJ)": 2.14}, "band_edges_from_the_vacuum_eV": {"r²SCAN+rVV10": {"highest_filled": -6.29, "lowest_empty": -4.58}, "HSE06-D3(BJ)": {"highest_filled": -6.59, "lowest_empty": -4.45}}, "dipole_e_Å": -1.49}, {"state": "the arriving gas", "is": "a molecule of GeH₄", "lengths_Å": {"H162–Ge161": 1.52}, "stiff_vibrations_per_cm": [2165, 2175, 2176, 2176], "bonded_neighbours_Å": {"Ge161": "H162 1.52, H165 1.52, H164 1.52, H163 1.52", "H162": "Ge161 1.52"}, "loewdin_charges_e": {"Ge161": 0.39, "H162": -0.04, "mean of all atoms": 0.04}, "homo_lumo_gap_eV": {"r²SCAN+rVV10": 8.5, "HSE06-D3(BJ)": 8.66}}, {"state": "the path's start", "is": "a minimum", "energy_eV": -0.11, "lengths_Å": {"H162–Si11": 4.21, "Ge161–Cl159": 4.0, "H162–Ge161": 1.52, "Si11–Cl159": 2.05}, "stiff_vibrations_per_cm": [2158, 2167, 2169, 2206], "bonded_neighbours_Å": {"Si11": "Cl159 2.05, Si27 2.34, Si12 2.41, Ge23 2.37", "Cl159": "Si11 2.05", "Ge161": "H162 1.52, H165 1.52, H164 1.52, H163 1.52", "H162": "Ge161 1.52"}, "loewdin_charges_e": {"Si11": 0.39, "Cl159": -0.18, "Ge161": 0.37, "H162": -0.06, "mean of all atoms": 0.04}, "gap_eV": {"r²SCAN+rVV10": 1.71, "HSE06-D3(BJ)": 2.14}, "dipole_e_Å": -1.5}, {"state": "the saddle", "is": "a saddle", "energy_eV": 1.41, "lengths_Å": {"H162–Si11": 1.58, "Ge161–Cl159": 2.62, "H162–Ge161": 1.86, "Si11–Cl159": 2.45}, "angles_deg": {"Ge161–H162–Si11": 138, "Cl159–Si11–H162": 76, "H162–Ge161–Cl159": 67, "Si11–Cl159–Ge161": 79}, "imaginary_wavenumber_per_cm": 283, "stiff_vibrations_per_cm": [1709, 2126, 2180, 2221], "bonded_neighbours_Å": {"Si11": "H162 1.58, Si27 2.33, Si12 2.43, Ge23 2.38, Cl159 2.45", "Cl159": "Si11 2.45, Ge161 2.62", "Ge161": "H164 1.51, H163 1.51, H165 1.53, H162 1.86, Cl159 2.62", "H162": "Si11 1.58, Ge161 1.86"}, "loewdin_charges_e": {"Si11": 0.34, "Cl159": -0.34, "Ge161": 0.63, "H162": -0.11, "mean of all atoms": 0.04}, "gap_eV": {"r²SCAN+rVV10": 1.61, "HSE06-D3(BJ)": 2.06}, "dipole_e_Å": -1.04}, {"state": "the path's end", "is": "a minimum", "energy_eV": 0.21, "lengths_Å": {"H162–Si11": 1.48, "Ge161–Cl159": 2.19, "H162–Ge161": 2.92, "Si11–Cl159": 3.32}, "stiff_vibrations_per_cm": [2175, 2201, 2205, 2220], "bonded_neighbours_Å": {"Si11": "H162 1.48, Si27 2.34, Si12 2.37, Ge23 2.37", "Cl159": "Ge161 2.19", "Ge161": "H163 1.51, H164 1.52, H165 1.52, Cl159 2.19", "H162": "Si11 1.48"}, "loewdin_charges_e": {"Si11": 0.2, "Cl159": -0.27, "Ge161": 0.61, "H162": -0.05, "mean of all atoms": 0.04}, "gap_eV": {"r²SCAN+rVV10": 1.73, "HSE06-D3(BJ)": 2.16}, "dipole_e_Å": -1.06}, {"state": "the surface after the step", "is": "a minimum", "lengths_Å": {"H162–Si11": 1.49}, "stiff_vibrations_per_cm": [2196], "bonded_neighbours_Å": {"Si11": "H162 1.49, Si27 2.34, Si12 2.40, Ge23 2.38", "H162": "Si11 1.49"}, "loewdin_charges_e": {"Si11": 0.18, "H162": -0.01, "mean of all atoms": 0.04}, "gap_eV": {"r²SCAN+rVV10": 1.72, "HSE06-D3(BJ)": 2.15}, "band_edges_from_the_vacuum_eV": {"r²SCAN+rVV10": {"highest_filled": -6.27, "lowest_empty": -4.55}, "HSE06-D3(BJ)": {"highest_filled": -6.56, "lowest_empty": -4.41}}, "dipole_e_Å": -1.45}, {"state": "the leaving gas", "is": "a molecule of GeH₃Cl", "lengths_Å": {"Ge161–Cl159": 2.15}, "stiff_vibrations_per_cm": [2168, 2184, 2185], "bonded_neighbours_Å": {"Cl159": "Ge161 2.15", "Ge161": "H163 1.52, H164 1.52, H165 1.52, Cl159 2.15"}, "loewdin_charges_e": {"Cl159": -0.29, "Ge161": 0.65, "mean of all atoms": 0.05}, "homo_lumo_gap_eV": {"r²SCAN+rVV10": 6.65, "HSE06-D3(BJ)": 7.32}}]}, "structures": {"about": "Positions in Å of the reacting groups and the atoms that hold them, with the vacuum along +z. The slab is periodic in its plane, so two bonded atoms may be printed a cell apart. The minima and saddles are r²SCAN+rVV10's.", "the path's start": "Si11 8.43 7.75 15.32; Si12 10.83 7.70 15.32; Ge23 7.78 5.81 14.11; Si27 7.83 9.62 14.04; Cl159 7.67 7.77 17.22; Ge161 9.50 9.56 20.30; H162 9.63 9.78 18.81; H163 8.20 10.16 20.80; H164 9.51 8.07 20.60; H165 10.67 10.23 21.01", "the saddle": "Si11 8.36 7.79 15.32; Si12 10.79 7.70 15.29; Ge23 7.81 5.81 14.12; Si27 7.85 9.63 13.99; Cl159 6.07 7.89 16.16; Ge161 7.44 8.08 18.39; H162 8.53 7.99 16.88; H163 6.21 8.87 18.78; H164 7.42 6.59 18.63; H165 8.70 8.79 18.89", "the path's end": "Si11 8.51 7.74 15.33; Si12 10.88 7.70 15.29; Ge23 7.80 5.83 14.12; Si27 7.85 9.62 14.11; Cl159 5.80 9.21 16.56; Ge161 6.14 8.66 18.65; H162 8.15 7.68 16.77; H163 5.01 9.31 19.41; H164 6.10 7.14 18.67; H165 7.51 9.22 18.98"}, "run_times": ["relaxations with the learned potential PET-MAD and D3(BJ) (160 atoms): 45 s on 8 vCPUs (AMD EPYC).", "search for the step's paths with the learned potential PET-MAD and D3(BJ) (165 atoms): 1,209 s on 16 vCPUs (AMD EPYC).", "r²SCAN+rVV10 relaxation in our DFT code, with the learned potential PET-MAD choosing the steps, 3 runs (160 to 165 atoms): 98 to 164 s each on 16 vCPUs (AMD EPYC).", "r²SCAN+rVV10 single point in our DFT code, with a search for lower electronic states, 6 runs (160 to 165 atoms): 200 to 252 s each on 16 vCPUs (AMD EPYC).", "r²SCAN+rVV10 relaxation of a molecule in our DFT code, with the learned potential PET-MAD choosing the steps, 2 runs (5 atoms): 18 to 29 s each on 8 vCPUs (AMD EPYC).", "r²SCAN+rVV10 single point of a molecule in our DFT code, with a search for lower electronic states, 2 runs (5 atoms): 19 to 42 s each on 8 vCPUs (AMD EPYC).", "r²SCAN+rVV10 search for saddles and their ends in our DFT code, with the learned potential PET-MAD choosing the steps (165 atoms): 1,522 s on 16 vCPUs (AMD EPYC).", "rev-vdW-DF2 single point of a molecule in our DFT code, with a search for lower electronic states, 2 runs (5 atoms): 11 to 29 s each on 8 vCPUs (AMD EPYC).", "RPBE single point of a molecule in our DFT code, with a search for lower electronic states, 2 runs (5 atoms): 6 to 14 s each on 8 vCPUs (AMD EPYC).", "HSE06-D3(BJ) single point of a molecule in our DFT code, with a search for lower electronic states, 2 runs (5 atoms): 16 to 25 s each on 8 vCPUs (AMD EPYC).", "ωB97M-V single point of a molecule in our DFT code, with a search for lower electronic states, 2 runs (5 atoms): 36 to 87 s each on 8 vCPUs (AMD EPYC).", "rev-vdW-DF2 single point in our DFT code, with a search for lower electronic states (160 atoms): 154 s on 16 vCPUs (AMD EPYC).", "RPBE single point in our DFT code, with a search for lower electronic states (160 atoms): 127 s on 16 vCPUs (AMD EPYC).", "HSE06-D3(BJ) single point in our DFT code, with a search for lower electronic states (160 atoms): 28 s on one H200.", "ωB97M-V single point in our DFT code, with a search for lower electronic states (160 atoms): 102 s on one H200.", "rev-vdW-DF2 single points on 4 structures in our DFT code, with a search for lower electronic states (165 atoms): 835 s on 16 vCPUs (AMD EPYC).", "RPBE single points on 4 structures in our DFT code, with a search for lower electronic states (165 atoms): 636 s on 16 vCPUs (AMD EPYC).", "HSE06-D3(BJ) single points on 4 structures in our DFT code, with a search for lower electronic states (165 atoms): 137 s on one H200.", "ωB97M-V single points on 4 structures in our DFT code, with a search for lower electronic states (165 atoms): 369 s on one H200.", "r²SCAN+rVV10 force constants by finite differences in our DFT code, 5 runs (160 to 165 atoms): 923 to 2,107 s each on 16 vCPUs (AMD EPYC).", "r²SCAN+rVV10 force constants by finite differences in our DFT code, 2 runs (5 atoms): 53 to 118 s each on 8 vCPUs (AMD EPYC).", "single points of a molecule or a capped cluster in HSE06-D3(BJ), ωB97M-V, r²SCAN+rVV10, in a triple-zeta basis, in our DFT code, 7 runs (5 to 19 atoms): 4 to 23 s each on 8 vCPUs (AMD EPYC).", "CCSD(T) of a molecule or a capped cluster in a triple-zeta basis, with MP2 in a quadruple-zeta one, in our DFT code, 4 runs (14 to 19 atoms): 60 to 123 s each on 16 vCPUs (AMD EPYC).", "CCSD(T) of a molecule or a capped cluster in a triple-zeta basis, with MP2 in a quadruple-zeta one, in our DFT code, 3 runs (5 to 14 atoms): 5 to 66 s each on 8 vCPUs (AMD EPYC)."]}